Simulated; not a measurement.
{"formula": "Zr5C4", "space_group": "R-3m", "property": "magnetic moments under pressure", "method": {"name": "r²SCAN, from cells of slightly less and more volume with the shape and atoms relaxed, at 0 K", "program": "dft", "known_error": "In our tests of r²SCAN on three strongly magnetic metals, the net moment's fall with pressure was within 12% of the measured one in two of them, but three times too small in YFe₂, and in 29 crystals whose d ln m/d ln V was 1 or more, another meta-GGA found no magnetic order in half, and typically differed by a factor of two in the rest."}, "caution": "Some of these results are doubtful; see the notes after them.", "values": {"log_moment_slope_with_log_volume": null, "hydrostatic_bulk_modulus_GPa": 173}, "structure": {"cell": {"a": 3.348, "c": 40.501}, "sites": [["Zr", "3a", 0, 0, 0], ["Zr", "6c", 0, 0, 0.2028], ["Zr", "6c", 0, 0, 0.3986], ["C", "6c", 0, 0, 0.1021], ["C", "6c", 0, 0, 0.2995]], "relaxed_in": "r²SCAN", "starting_structure": "a calculated one, made by putting other elements into a structure from the Materials Project or the Crystallography Open Database and relaxing it with the learned potential PET-OMat"}, "ground_state": {"method": "r²SCAN", "program": "dft", "energy_above_hull_meV_per_atom": 51, "magnetic_order": "ferromagnetic", "kind_of_order_is_decided_in_this_method": false}, "notes_on_the_results": {"notes": ["With 2% less and more volume (steps of 0.02 in ln V), and the shape and atoms relaxed, in the same magnetic order, the pressure changes by +3.63 and −3.29 GPa, which is a bulk modulus of 173 GPa. Each 1% of volume changes a by 0.30% and c by 0.40%.", "The moments are too weak for a slope, at 0.046 μB per atom. From the squeezed cell to the stretched one, the integral of the spin density's size is 0.044, 0.046 and 0.047 μB per atom.", "In this method a strain lowers the structure's energy, so it is mechanically unstable, and these results are for it with its symmetry kept.", "The remaining notes are on the crystal's structure and ground state.", "The magnetic order is undecided, since the lowest states are too close to rank with confidence. DFT often gives a metal weak moments that the real one lacks, so this one's may not be real."]}, "run_times": {"this_property": ["r²SCAN relaxation in a fixed cell, 5 runs (9 atoms, 675 k-points, spin-polarised): from 11 s (3 steps) to 31 s (5 steps) on 16 vCPUs (AMD EPYC), summing to 1.7 min."]}}